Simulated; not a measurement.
{"material": "P6/mmm YCo₅(0001) on P6/mmm LaCu₂(0001)", "family": "joints between two conductors", "design": {"substrate": "LaCu2", "film": "YCo5", "fit": 1}, "method": "One abrupt interface between two stoichiometric slabs in vacuum, at 0 K, with the film strained to the substrate. Indices are on the axes of each space group's standard setting. Each crystal was relaxed beforehand in r²SCAN+rVV10 in VASP. The learned potential PET-MAD ranked its faces and endings, and with D3 chose the arrangement, and but for magnetic metals and some other magnets set the film's thinning and inner displacements and each slab's far face, which DFT holds as they are. r²SCAN+rVV10 in our DFT code (PAW, 480 eV, dipole correction) relaxed up to 6 Å on each side of the interface, and the same atoms of each slab alone, for up to three pairs of endings. The values are those of the pair with the highest work of separation less the cost of its two cuts, which is the potential's less what the bare slabs gain in DFT.", "check_against_measurements": {"summary": "The works were compared with published values for 30 pairs. The 6 pairs of solid elements, whose values rest on estimated surface energies, were 0.27 J/m² off (root mean square), but the 24 of a metal on a carbide, nitride or boride, mostly measured as liquid drops and then raised by 28% (the median by which the solid metals' calculated surface energies exceed their liquids' measured surface tensions), were 1.3 J/m² too high on average, and their differences hardly beat predicting none (1.15 against 1.26 J/m²). The work functions of 41 faces, nearly all of elements, were 0.31 eV off, and 0.11 eV too low on average. Works between other compounds, and the distance, are unchecked. About a fifth of the library was added after this comparison: most of its magnets, ordered alloys and semimetals, every crystal of over 24 atoms, and those with Pr, Nd or a noble gas.", "properties": {"work of separation": {"bar": "missed, with an error in a change of 1.18 J/m², against a bar of 0.45 and 1.44 for predicting no change", "least_change_taken_as_resolved": "1.45 J/m²"}, "contact potential": {"bar": "missed, with an error in a change of 0.41 eV, against a bar of 0.30 and 0.82 for predicting no change", "least_change_taken_as_resolved": "0.45 eV"}}}, "warnings": ["r²SCAN often makes a magnetic metal's moments too large, as it may YCo₅'s.", "Nothing tests how far the two crystals would react in time, or whether this interface could be grown. Other faces, endings or oxygen contents can give very different values."], "caution": "Some of these results are doubtful; see the notes after them.", "substrate": {"formula": "LaCu2", "space_group": "P6/mmm", "lattice_lengths_A": [4.283, 4.283, 3.848], "face": "(0001)", "cells_in_the_ending": 1, "outer_planes_before_relaxing": "Cu₂, La at 1.9 Å", "on_the_relaxed_bare_face": "each element's outermost atom lies at a depth of 0.0 Å for Cu and 1.8 Å for La", "bare_work_function_eV": 4.33}, "film": {"formula": "YCo5", "space_group": "P6/mmm", "lattice_lengths_A": [4.921, 4.921, 3.888], "face": "(0001)", "cells_in_the_ending": 1, "outer_planes_before_relaxing": "Co₃, YCo₂ at 1.9 Å", "on_the_relaxed_bare_face": "each element's outermost atom lies at a depth of 0.0 Å for Co and 1.9 Å for Y", "note": "The lattice lengths are the unstrained crystal's, and the bare levels the strained film's.", "bare_work_function_eV": 4.41}, "fit": "3 cells of YCo₅(0001) on 4 of LaCu₂(0001), with [01-10] along [11-20], in 63.6 Å² and 90 atoms; the film is strained by +0.5% and +0.5% in the plane and −0.5% along its normal", "values": {"work_of_separation_J_per_m2": 3.52, "shortest_distance_across_A": 2.33, "contact_potential_eV": 0.08}, "standard_errors": {}, "definitions": {"work_of_separation_J_per_m2": "The energy to part the interface into two relaxed slabs, with the film still strained.", "shortest_distance_across_A": "The shortest distance between an atom of the substrate and one of the film.", "contact_potential_eV": "The film's work function less the substrate's, on the bare faces that join."}, "search": ["the learned potential PET-MAD, with D3's dispersion, relaxed 32 placings of 4 pairs of endings, and has a work of separation of 3.86 J/m² for this one", "LaCu₂ ends, before relaxing and in one cell of its face, in Cu₂, La at 1.9 Å", "YCo₅ ends, before relaxing and in one cell of its face, in Co₃, YCo₂ at 1.9 Å", "the potential has no spin, and was given Ni in place of Co", "in the search, magnetic YCo₅ kept its bulk's structure throughout"], "other_endings": ["in the same DFT with LaCu₂ ending in La, Cu₂ at 1.9 Å, which ranks 0.82 J/m² behind: contact potential +1.66 eV and work of separation 2.70 J/m², with a bare work function of 2.76 eV for LaCu₂ and Co–La nearest across (its joined cell's furthest atom, of La, moved 0.34 Å)", "1 more pair of endings gave no result in DFT"], "bonding": "shortest distance across 2.33 Å (Co–Cu, the film's atom first); contacts within 1.17 times their covalent radii and 0.7 Å of both atoms' shortest: Co–Cu 47.2 per nm² at 2.33–2.83 Å, Y–Cu 3.1 per nm² at 2.91 Å", "magnetism": ["bulk YCo₅ is ferromagnetic, with 0.5 µB on Y (opposed) and 1.7 to 1.8 µB on Co and 7.8 µB for each formula unit, which came lowest from 10 collinear starts in VASP's r²SCAN before it was relaxed, by 117 meV for each magnetic atom; longer and non-collinear orders weren't tried, and the real crystal's may differ", "in our DFT code's spheres, which differ from VASP's, its magnetic atoms nearest the interface have 1.8 to 1.9 µB on Co, against 1.9 to 2.0 µB on Co at the bare face; inside the slab they have 1.8 µB on Co", "with spins started as in the bulk, the joined cell has 72.7 µB, and its parts 74.5"], "moments_of_the_structures_atoms_bohr_magnetons": [0.02, 0.0, 0.0, -0.0, 0.0, 0.0, -0.0, 0.01, 0.01, 0.02, 0.0, 0.0, 0.0, -0.0, -0.0, -0.05, 0.04, 0.04, 0.02, 0.0, 0.0, 0.0, 0.0, 0.0, -0.05, 0.02, 0.02, 0.02, 0.0, 0.0, -0.0, 0.0, 0.0, -0.0, 0.01, 0.01, -0.25, 1.93, 1.93, 1.86, 1.86, 1.87, -0.25, 1.82, 1.82, 1.84, 1.84, 1.85, -0.24, 1.85, 1.85, 1.87, 1.87, 1.82, -0.25, 1.93, 1.93, 1.87, 1.86, 1.87, -0.25, 1.83, 1.82, 1.85, 1.83, 1.84, -0.24, 1.81, 1.85, 1.82, 1.86, 1.87, -0.25, 1.93, 1.93, 1.86, 1.86, 1.87, -0.25, 1.82, 1.83, 1.84, 1.84, 1.84, -0.24, 1.85, 1.81, 1.87, 1.87, 1.87], "structure": {"cell_A": [[8.567, 0.0, 0.0], [-4.283, 7.419, 0.0], [0.0, 0.0, 33.6]], "symbols": "La Cu Cu La Cu Cu La Cu Cu La Cu Cu La Cu Cu La Cu Cu La Cu Cu La Cu Cu La Cu Cu La Cu Cu La Cu Cu La Cu Cu Y Co Co Co Co Co Y Co Co Co Co Co Y Co Co Co Co Co Y Co Co Co Co Co Y Co Co Co Co Co Y Co Co Co Co Co Y Co Co Co Co Co Y Co Co Co Co Co Y Co Co Co Co Co", "substrate_atoms": 36, "positions_from_the_learned_potential_A": [[4.29, 7.41, 6.74], [0.0, 2.47, 8.37], [2.15, 1.23, 8.37], [4.28, 7.41, 10.33], [-0.11, 2.49, 12.23], [2.23, 1.22, 12.24], [-4.2, 7.36, 13.71], [-0.05, 2.29, 15.22], [2.17, 1.42, 15.22], [6.43, 3.7, 6.74], [-2.14, 6.18, 8.37], [0.0, 4.94, 8.37], [6.42, 3.7, 10.33], [-2.12, 6.16, 12.0], [-0.03, 4.96, 12.0], [-1.94, 4.08, 14.33], [-3.08, 6.7, 16.28], [0.91, 4.4, 16.28], [0.0, 7.41, 6.74], [4.29, 2.47, 8.37], [6.43, 1.23, 8.37], [-0.01, 7.41, 10.33], [4.33, 2.44, 12.7], [6.36, 1.27, 12.7], [-0.22, 7.04, 14.33], [4.35, 2.42, 15.34], [6.34, 1.28, 15.33], [2.14, 3.7, 6.74], [2.14, 6.18, 8.37], [4.29, 4.94, 8.37], [2.13, 3.7, 10.33], [2.07, 6.25, 12.23], [4.34, 4.87, 12.24], [2.03, 3.76, 13.71], [2.27, 6.3, 15.22], [4.13, 4.82, 15.22], [-3.23, 6.78, 26.86], [3.91, 4.31, 26.86], [2.48, 6.78, 26.86], [1.05, 6.78, 24.93], [3.19, 3.07, 24.93], [3.19, 5.54, 24.93], [-3.23, 6.78, 23.0], [3.91, 4.31, 23.0], [2.48, 6.78, 23.0], [1.05, 6.78, 21.06], [3.19, 3.07, 21.06], [3.19, 5.54, 21.06], [-3.23, 6.78, 19.13], [3.91, 4.31, 19.13], [2.48, 6.78, 19.13], [1.05, 6.78, 17.2], [3.19, 3.07, 17.2], [3.19, 5.54, 17.2], [5.33, 1.83, 26.86], [-0.38, 6.78, 26.86], [2.48, 1.83, 26.86], [1.05, 1.83, 24.93], [-1.09, 5.54, 24.93], [3.19, 0.6, 24.93], [5.33, 1.83, 23.0], [-0.38, 6.78, 23.0], [2.48, 1.83, 23.0], [1.05, 1.83, 21.06], [-1.09, 5.54, 21.06], [3.19, 0.6, 21.06], [5.33, 1.83, 19.13], [-0.38, 6.78, 19.13], [2.48, 1.83, 19.13], [1.05, 1.83, 17.2], [-1.09, 5.54, 17.2], [3.19, 0.6, 17.2], [1.05, 4.31, 26.86], [-0.38, 1.83, 26.86], [-1.81, 4.31, 26.86], [5.33, 4.31, 24.93], [7.47, 0.6, 24.93], [-1.09, 3.07, 24.93], [1.05, 4.31, 23.0], [-0.38, 1.83, 23.0], [-1.81, 4.31, 23.0], [5.33, 4.31, 21.06], [7.47, 0.6, 21.06], [-1.09, 3.07, 21.06], [1.05, 4.31, 19.13], [-0.38, 1.83, 19.13], [-1.81, 4.31, 19.13], [5.33, 4.31, 17.2], [7.47, 0.6, 17.2], [-1.09, 3.07, 17.2]], "relaxed_positions_A": [[4.29, 7.41, 6.74], [0.0, 2.47, 8.37], [2.15, 1.23, 8.37], [4.28, 7.41, 10.33], [-0.1, 2.46, 12.23], [2.23, 1.24, 12.23], [-4.17, 7.34, 13.72], [-0.05, 2.26, 15.23], [2.17, 1.44, 15.24], [6.43, 3.7, 6.74], [-2.14, 6.18, 8.37], [0.0, 4.94, 8.37], [6.42, 3.7, 10.33], [-2.13, 6.16, 11.97], [-0.03, 4.95, 11.97], [-1.95, 4.06, 14.28], [-3.1, 6.72, 16.33], [0.93, 4.39, 16.33], [0.0, 7.41, 6.74], [4.29, 2.47, 8.37], [6.43, 1.23, 8.37], [-0.01, 7.41, 10.33], [4.33, 2.44, 12.7], [6.36, 1.26, 12.69], [-0.21, 7.07, 14.28], [4.35, 2.42, 15.39], [6.33, 1.28, 15.38], [2.14, 3.7, 6.74], [2.14, 6.18, 8.37], [4.29, 4.94, 8.37], [2.13, 3.7, 10.33], [2.09, 6.26, 12.23], [4.32, 4.86, 12.23], [2.01, 3.78, 13.72], [2.29, 6.32, 15.24], [4.11, 4.8, 15.23], [-3.24, 6.78, 26.91], [3.9, 4.31, 26.91], [2.48, 6.78, 26.91], [1.05, 6.78, 24.98], [3.19, 3.07, 24.98], [3.19, 5.55, 24.98], [-3.24, 6.78, 23.04], [3.9, 4.31, 23.04], [2.48, 6.78, 23.04], [1.04, 6.79, 21.11], [3.2, 3.07, 21.11], [3.19, 5.55, 21.09], [-3.23, 6.78, 19.24], [3.93, 4.32, 19.18], [2.45, 6.78, 19.18], [1.03, 6.8, 17.21], [3.06, 3.15, 17.18], [3.19, 5.55, 17.31], [5.33, 1.84, 26.91], [-0.38, 6.78, 26.91], [2.48, 1.84, 26.91], [1.05, 1.84, 24.98], [-1.09, 5.55, 24.98], [3.19, 0.6, 24.98], [5.33, 1.84, 23.04], [-0.38, 6.78, 23.04], [2.48, 1.84, 23.04], [1.05, 1.84, 21.09], [-1.09, 5.55, 21.09], [3.2, 0.6, 21.12], [5.33, 1.84, 19.06], [-0.36, 6.81, 19.15], [2.48, 1.81, 19.18], [1.05, 1.84, 17.31], [-1.09, 5.55, 17.19], [3.21, 0.59, 17.21], [1.05, 4.31, 26.91], [-0.38, 1.84, 26.91], [-1.81, 4.31, 26.91], [5.33, 4.31, 24.98], [7.47, 0.6, 24.98], [-1.09, 3.07, 24.98], [1.05, 4.31, 23.04], [-0.38, 1.84, 23.04], [-1.81, 4.31, 23.04], [5.33, 4.3, 21.12], [7.47, 0.61, 21.11], [-1.1, 3.07, 21.11], [1.04, 4.32, 19.24], [-0.39, 1.86, 19.18], [-1.82, 4.28, 19.15], [5.35, 4.3, 17.21], [7.6, 0.53, 17.18], [-1.11, 3.09, 17.21]], "largest_force_eV_per_A": 0.069}, "notes_on_the_results": {"warnings": ["In the joined cell, through much of the slab of LaCu₂, some distances between neighbours have changed by about 0.4 Å beyond any strain, so it may no longer have the structure that is named."]}, "run_times": ["structure search with the learned potential PET-MAD and D3 (90 atoms): 140 s on 16 vCPUs (AMD EPYC).", "r²SCAN+rVV10 relaxation of a slab in our DFT code, 4 runs (36 to 90 atoms): 30 to 6,211 s each on 16 vCPUs (AMD EPYC).", "r²SCAN+rVV10 single point of a slab in our DFT code (90 atoms): 3,326 s on 60 vCPUs (AMD EPYC).", "r²SCAN+rVV10 single point of a slab in our DFT code, 2 runs (36 atoms): 115 to 204 s each on 16 vCPUs (Intel Xeon).", "r²SCAN+rVV10 relaxation of a slab in our DFT code, 3 runs (54 to 90 atoms): 112 to 2,196 s each on 16 vCPUs (AMD EPYC, Intel Xeon).", "r²SCAN+rVV10 single point of a slab in our DFT code (54 atoms): 64 s on 16 vCPUs (AMD EPYC).", "r²SCAN+rVV10 single point of a slab in our DFT code (90 atoms): 543 s on 60 vCPUs (Intel Xeon).", "a step, with no result: 3,535 s on 16 vCPUs (AMD EPYC).", "a step, with no result as it passed its time limit: 24,004 s on 16 vCPUs (Intel Xeon)."]}